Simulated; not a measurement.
{"material": "amorphous Zr₀.₈Sc₀.₂O₁.₉ on Ge", "family": "amorphous insulators on silicon, germanium and other cubic channels", "design": {"channel": "Ge", "host": "Zr", "guest": "Sc", "share": 0.2, "nitrogen": 0}, "what": "one periodic stack of amorphous Zr₀.₈Sc₀.₂O₁.₉ and Ge(001), with two interfaces", "formula": "Sc8Zr32Ge88O92", "method": "A stack is periodic, with two abrupt interfaces on Ge(001), and has no native oxide, interlayer, hydrogen or fixed charge. The insulator has just enough extra anions to take the electrons of the faces' cut bonds. The insulator was melted and quenched between the faces by the learned potential PET-MAD, with every mass set to 25 u, under restraints that keep the channel whole, its back bonds free of anions, the anions apart and the film unpolarised. Then r²SCAN relaxed it for up to about eight steps at one k-point, with the channel's inner planes held, and lined up the two sides by the potentials at their atoms. The insulator's edges are medians over 6 cells of the glass alone, which PET-MAD quenched and r²SCAN relaxed. They are from PBE0 with 1/ε∞ of exact exchange, in one snapshot of PET-MAD's zero-point and 300 K vibrations. The channel's edges are HSE06's at r²SCAN's lattice, with the valence edge raised as spin–orbit coupling raises r²SCAN's. The code is our DFT code, but for the channel's lattice and spin–orbit shift and the glass's ε∞, which are VASP's.", "check_against_measurements": {"summary": "This method failed its check, against internal photoemission from one group on 12 channels and photoemission from seven groups on silicon. Between channels, a change in the insulator's conduction edge over the channel's valence edge was 0.68 eV off (root mean square), where 0.5 was allowed and predicting no change gives 0.70. A change of insulator was 0.69 eV off for electrons, against 0.64, and 0.87 for holes, against 0.92. Without silica, both were about twice as far off as predicting no change. Against internal photoemission, the conduction edges of insulators other than silica lay 0.5 eV too low on silicon, on average, and 0.5 eV too high on germanium. Barriers for holes were 0.7 eV too high on average, and Al₂O₃'s and HfO₂'s on silicon 0.9 to 2.3 eV too high. Nine of the alloy channels weren't compared, SiGe among them. The channel's gap, which the barrier for electrons subtracts, is unchecked, as are the density, the permittivity and the bonds.", "properties": {}}, "caveats": ["The potential feels no long-range field, and it sets where the ions near the interface end up, and so the interface's dipole. Melting eight pairs again in r²SCAN moved their mean barriers by up to 0.7 eV, and the standard errors leave that out.", "A stack has a gap if r²SCAN gives it over 0.3 eV at its one k-point. The others are averaged in, and the mean is unsound if they are the majority.", "By our own rule, a cell is partly crystallised if its cations' strongest Bragg peak is over half a perfect crystal's. Glassy ones have 0.15 to 0.4 of it, and some lie between.", "The hybrid's gaps of these glasses can miss those of real films by about 2 eV either way. Silica's is 9.9 eV against a measured 8.9 (Afanas'ev and Stesmans, 2000)."], "this_stack": {"electron_barrier_ev": 1.997, "hole_barrier_ev": 3.11, "r2scan_gap_at_one_k_point_ev": 0.89}, "mean_of_all_stacks": {"electron_barrier_ev": 2.372, "hole_barrier_ev": 2.735, "percent_with_a_gap": 100.0}, "partly_crystallised": false, "strongest_bragg_peak_of_the_cations": 0.26, "mean_atom_of_the_channel_faces": {"bonds_to_insulator_anions": 2.062, "bonds_to_insulator_cations": 0.0, "bonds_along_the_face": 0.0, "share_with_under_four_bonds": 0.0}, "largest_force_left_ev_angstrom": 0.093, "quench_ps": 13.8, "structure_from_learned_potential": {"lattice_angstrom": [[11.361, 0.0, 0.0], [0.0, 11.361, 0.0], [0.0, 0.0, 30.591]], "sites_fractional": [["Ge", 0.0079, 0.0302, 0.4486], ["Ge", 0.2484, 0.2129, 0.454], ["Ge", 0.0372, 0.5149, 0.464], ["Ge", 0.2124, 0.7626, 0.4636], ["Ge", 0.5329, 0.0252, 0.4669], ["Ge", 0.697, 0.2712, 0.4809], ["Ge", 0.4863, 0.5373, 0.4676], ["Ge", 0.7259, 0.7175, 0.4773], ["Ge", 0.1376, 0.3727, 0.4157], ["Ge", 0.3901, 0.1085, 0.4121], ["Ge", 0.1088, 0.8765, 0.4089], ["Ge", 0.3661, 0.6536, 0.4191], ["Ge", 0.6062, 0.3891, 0.4213], ["Ge", 0.8578, 0.1617, 0.4209], ["Ge", 0.6383, 0.8719, 0.4248], ["Ge", 0.8711, 0.6201, 0.4252], ["Ge", 0.0006, 0.254, 0.3711], ["Ge", 0.2509, 0.9941, 0.3687], ["Ge", 0.9875, 0.7395, 0.3708], ["Ge", 0.258, 0.5079, 0.3724], ["Ge", 0.5026, 0.2526, 0.3712], ["Ge", 0.7569, 0.0062, 0.3752], ["Ge", 0.5066, 0.7602, 0.3736], ["Ge", 0.7488, 0.4979, 0.3749], ["Ge", 0.125, 0.125, 0.325], ["Ge", 0.375, 0.375, 0.325], ["Ge", 0.125, 0.625, 0.325], ["Ge", 0.375, 0.875, 0.325], ["Ge", 0.625, 0.125, 0.325], ["Ge", 0.875, 0.375, 0.325], ["Ge", 0.625, 0.625, 0.325], ["Ge", 0.875, 0.875, 0.325], ["Ge", 0.0, 0.0, 0.2785], ["Ge", 0.25, 0.25, 0.2785], ["Ge", 0.0, 0.5, 0.2785], ["Ge", 0.25, 0.75, 0.2785], ["Ge", 0.5, 0.0, 0.2785], ["Ge", 0.75, 0.25, 0.2785], ["Ge", 0.5, 0.5, 0.2785], ["Ge", 0.75, 0.75, 0.2785], ["Ge", 0.125, 0.375, 0.2321], ["Ge", 0.375, 0.125, 0.2321], ["Ge", 0.125, 0.875, 0.2321], ["Ge", 0.375, 0.625, 0.2321], ["Ge", 0.625, 0.375, 0.2321], ["Ge", 0.875, 0.125, 0.2321], ["Ge", 0.625, 0.875, 0.2321], ["Ge", 0.875, 0.625, 0.2321], ["Ge", 0.0, 0.25, 0.1857], ["Ge", 0.25, 0.0, 0.1857], ["Ge", 0.0, 0.75, 0.1857], ["Ge", 0.25, 0.5, 0.1857], ["Ge", 0.5, 0.25, 0.1857], ["Ge", 0.75, 0.0, 0.1857], ["Ge", 0.5, 0.75, 0.1857], ["Ge", 0.75, 0.5, 0.1857], ["Ge", 0.125, 0.125, 0.1393], ["Ge", 0.375, 0.375, 0.1393], ["Ge", 0.125, 0.625, 0.1393], ["Ge", 0.375, 0.875, 0.1393], ["Ge", 0.625, 0.125, 0.1393], ["Ge", 0.875, 0.375, 0.1393], ["Ge", 0.625, 0.625, 0.1393], ["Ge", 0.875, 0.875, 0.1393], ["Ge", 0.0043, 0.9946, 0.0901], ["Ge", 0.2495, 0.2509, 0.0906], ["Ge", 0.0049, 0.4954, 0.0916], ["Ge", 0.2473, 0.7532, 0.0911], ["Ge", 0.5018, 0.9983, 0.0946], ["Ge", 0.7499, 0.2531, 0.0901], ["Ge", 0.5006, 0.5013, 0.0905], ["Ge", 0.7545, 0.7462, 0.0903], ["Ge", 0.1268, 0.3731, 0.0413], ["Ge", 0.3776, 0.12, 0.0481], ["Ge", 0.1267, 0.8726, 0.0391], ["Ge", 0.3748, 0.63, 0.0459], ["Ge", 0.6305, 0.3874, 0.0406], ["Ge", 0.8794, 0.1219, 0.046], ["Ge", 0.624, 0.8761, 0.048], ["Ge", 0.8879, 0.622, 0.0436], ["Ge", 0.9813, 0.2581, 0.9962], ["Ge", 0.277, 0.987, 0.9966], ["Ge", 0.0269, 0.7196, 0.9916], ["Ge", 0.2438, 0.5176, 0.998], ["Ge", 0.5207, 0.2282, 0.0022], ["Ge", 0.7351, 0.0126, 0.0025], ["Ge", 0.4838, 0.773, 0.0008], ["Ge", 0.7896, 0.485, 0.992], ["Zr", 0.8328, 0.062, 0.7361], ["Zr", 0.6741, 0.8736, 0.6651], ["Sc", 0.3936, 0.108, 0.9085], ["O", 0.2468, 0.5364, 0.779], ["O", 0.7471, 0.284, 0.6152], ["O", 0.2447, 0.3687, 0.5663], ["O", 0.3319, 0.2559, 0.8786], ["O", 0.932, 0.7057, 0.6396], ["O", 0.4069, 0.2116, 0.5953], ["O", 0.4767, 0.2493, 0.9456], ["O", 0.64, 0.2265, 0.8441], ["O", 0.7262, 0.3824, 0.7759], ["O", 0.7888, 0.5336, 0.5818], ["Sc", 0.8809, 0.4163, 0.7413], ["Zr", 0.4406, 0.3366, 0.6547], ["Sc", 0.1563, 0.0648, 0.7132], ["Zr", 0.2019, 0.6815, 0.7457], ["O", 0.6662, 0.6989, 0.6394], ["O", 0.3564, 0.7368, 0.7898], ["O", 0.5967, 0.3935, 0.8982], ["Zr", 0.2095, 0.3804, 0.7253], ["O", 0.1513, 0.8166, 0.7894], ["Zr", 0.3087, 0.8762, 0.6618], ["O", 0.5755, 0.7168, 0.8135], ["Zr", 0.246, 0.1757, 0.8256], ["O", 0.0063, 0.024, 0.7545], ["O", 0.4874, 0.9405, 0.7776], ["O", 0.6116, 0.6111, 0.491], ["Zr", 0.9726, 0.2474, 0.6653], ["O", 0.0385, 0.4331, 0.7701], ["O", 0.2637, 0.0602, 0.9471], ["O", 0.0376, 0.9038, 0.5848], ["O", 0.8636, 0.0971, 0.6514], ["O", 0.9661, 0.7506, 0.9403], ["Zr", 0.8969, 0.6341, 0.8942], ["Zr", 0.0121, 0.9138, 0.8115], ["Zr", 0.8006, 0.7107, 0.5941], ["O", 0.3865, 0.869, 0.6051], ["O", 0.8482, 0.2391, 0.717], ["O", 0.0303, 0.3187, 0.6078], ["O", 0.8513, 0.8987, 0.6942], ["Zr", 0.556, 0.3531, 0.7518], ["O", 0.1361, 0.6131, 0.9746], ["O", 0.2909, 0.0612, 0.76], ["O", 0.1309, 0.9027, 0.6763], ["O", 0.0418, 0.6856, 0.7158], ["Zr", 0.5437, 0.7498, 0.8871], ["O", 0.3947, 0.0712, 0.8392], ["O", 0.09, 0.2655, 0.8489], ["O", 0.521, 0.4294, 0.8105], ["O", 0.8541, 0.3435, 0.9818], ["Sc", 0.1895, 0.5267, 0.5471], ["Zr", 0.1283, 0.4395, 0.8279], ["O", 0.8067, 0.5714, 0.7216], ["O", 0.5861, 0.3336, 0.5212], ["O", 0.7297, 0.7456, 0.891], ["O", 0.4725, 0.5896, 0.8772], ["O", 0.0283, 0.54, 0.8649], ["O", 0.3294, 0.7489, 0.7072], ["O", 0.7786, 0.9214, 0.9597], ["O", 0.788, 0.5741, 0.839], ["O", 0.9457, 0.0286, 0.859], ["Zr", 0.9699, 0.9422, 0.6413], ["O", 0.2243, 0.8536, 0.5093], ["O", 0.5287, 0.1805, 0.7661], ["O", 0.0248, 0.2095, 0.9442], ["O", 0.782, 0.7477, 0.529], ["O", 0.1714, 0.0086, 0.834], ["O", 0.0409, 0.4462, 0.5172], ["Zr", 0.1187, 0.9838, 0.5369], ["Zr", 0.6878, 0.3997, 0.5739], ["O", 0.1423, 0.6266, 0.4857], ["O", 0.3916, 0.3682, 0.7205], ["O", 0.0754, 0.165, 0.5493], ["Zr", 0.6819, 0.1448, 0.6475], ["O", 0.8005, 0.1111, 0.9112], ["O", 0.8036, 0.3089, 0.5231], ["O", 0.1015, 0.2371, 0.7132], ["O", 0.9211, 0.8023, 0.8577], ["O", 0.9685, 0.4285, 0.6803], ["O", 0.6706, 0.0359, 0.7014], ["O", 0.3878, 0.5026, 0.5129], ["O", 0.3276, 0.4601, 0.9545], ["O", 0.1975, 0.5402, 0.6946], ["O", 0.598, 0.4155, 0.6886], ["O", 0.564, 0.0719, 0.8961], ["O", 0.6852, 0.9215, 0.8492], ["Zr", 0.4139, 0.3408, 0.5443], ["O", 0.4745, 0.9935, 0.5189], ["Zr", 0.5899, 0.0666, 0.8252], ["O", 0.8285, 0.3229, 0.8748], ["O", 0.4051, 0.851, 0.8689], ["Zr", 0.3193, 0.9094, 0.8166], ["Sc", 0.8754, 0.738, 0.7221], ["O", 0.5395, 0.7238, 0.9512], ["Zr", 0.4556, 0.0605, 0.7245], ["O", 0.3216, 0.0473, 0.677], ["Sc", 0.9731, 0.3022, 0.5477], ["Zr", 0.198, 0.2132, 0.6017], ["Zr", 0.0507, 0.5756, 0.658], ["Zr", 0.5012, 0.7695, 0.7478], ["O", 0.2624, 0.3151, 0.6557], ["O", 0.8744, 0.8194, 0.7783], ["O", 0.3427, 0.2415, 0.4982], ["O", 0.244, 0.308, 0.7855], ["Zr", 0.8158, 0.9246, 0.8956], ["O", 0.2567, 0.0537, 0.576], ["O", 0.4904, 0.894, 0.6916], ["O", 0.7937, 0.8846, 0.6145], ["O", 0.1464, 0.0987, 0.4699], ["O", 0.6495, 0.1226, 0.4822], ["O", 0.0864, 0.1096, 0.6453], ["Zr", 0.6573, 0.2161, 0.9111], ["Sc", 0.7511, 0.7511, 0.8218], ["Zr", 0.4113, 0.411, 0.9017], ["O", 0.1346, 0.5873, 0.6008], ["O", 0.6708, 0.7661, 0.7212], ["Zr", 0.9493, 0.1972, 0.8862], ["O", 0.2963, 0.4764, 0.8546], ["O", 0.7427, 0.0661, 0.7872], ["Zr", 0.4139, 0.5715, 0.8139], ["O", 0.8095, 0.5426, 0.9394], ["O", 0.5131, 0.5913, 0.742], ["O", 0.9755, 0.9603, 0.498], ["O", 0.5167, 0.4182, 0.5992], ["O", 0.5966, 0.0218, 0.6153], ["Sc", 0.6485, 0.5853, 0.6961], ["O", 0.3871, 0.8838, 0.9804], ["Zr", 0.4345, 0.0229, 0.5798], ["O", 0.6429, 0.1349, 0.9815], ["O", 0.5234, 0.1938, 0.6768], ["Zr", 0.7032, 0.416, 0.842]]}, "structure_after_r2scan": {"lattice_angstrom": [[11.361, 0.0, 0.0], [0.0, 11.361, 0.0], [0.0, 0.0, 30.591]], "sites_fractional": [["Ge", 0.9987, 0.0297, 0.448], ["Ge", 0.2393, 0.2105, 0.4567], ["Ge", 0.0299, 0.5159, 0.4631], ["Ge", 0.2042, 0.7629, 0.4645], ["Ge", 0.5257, 0.0262, 0.4678], ["Ge", 0.6805, 0.2723, 0.4837], ["Ge", 0.4826, 0.5388, 0.4666], ["Ge", 0.7192, 0.718, 0.4771], ["Ge", 0.1325, 0.3721, 0.4171], ["Ge", 0.3843, 0.1132, 0.4139], ["Ge", 0.1033, 0.8773, 0.4093], ["Ge", 0.3615, 0.6567, 0.4197], ["Ge", 0.6005, 0.3888, 0.4221], ["Ge", 0.8526, 0.1659, 0.4211], ["Ge", 0.6324, 0.8739, 0.4259], ["Ge", 0.8656, 0.6218, 0.4254], ["Ge", 0.9986, 0.2512, 0.3708], ["Ge", 0.2499, 0.9935, 0.3694], ["Ge", 0.9861, 0.7379, 0.3701], ["Ge", 0.2559, 0.5067, 0.3729], ["Ge", 0.5004, 0.2508, 0.3711], ["Ge", 0.7564, 0.0063, 0.3753], ["Ge", 0.5048, 0.7599, 0.3732], ["Ge", 0.7466, 0.496, 0.3748], ["Ge", 0.125, 0.125, 0.325], ["Ge", 0.375, 0.375, 0.325], ["Ge", 0.125, 0.625, 0.325], ["Ge", 0.375, 0.875, 0.325], ["Ge", 0.625, 0.125, 0.325], ["Ge", 0.875, 0.375, 0.325], ["Ge", 0.625, 0.625, 0.325], ["Ge", 0.875, 0.875, 0.325], ["Ge", 0.0, 0.0, 0.2785], ["Ge", 0.25, 0.25, 0.2785], ["Ge", 0.0, 0.5, 0.2785], ["Ge", 0.25, 0.75, 0.2785], ["Ge", 0.5, 0.0, 0.2785], ["Ge", 0.75, 0.25, 0.2785], ["Ge", 0.5, 0.5, 0.2785], ["Ge", 0.75, 0.75, 0.2785], ["Ge", 0.125, 0.375, 0.2321], ["Ge", 0.375, 0.125, 0.2321], ["Ge", 0.125, 0.875, 0.2321], ["Ge", 0.375, 0.625, 0.2321], ["Ge", 0.625, 0.375, 0.2321], ["Ge", 0.875, 0.125, 0.2321], ["Ge", 0.625, 0.875, 0.2321], ["Ge", 0.875, 0.625, 0.2321], ["Ge", 0.0, 0.25, 0.1857], ["Ge", 0.25, 0.0, 0.1857], ["Ge", 0.0, 0.75, 0.1857], ["Ge", 0.25, 0.5, 0.1857], ["Ge", 0.5, 0.25, 0.1857], ["Ge", 0.75, 0.0, 0.1857], ["Ge", 0.5, 0.75, 0.1857], ["Ge", 0.75, 0.5, 0.1857], ["Ge", 0.125, 0.125, 0.1393], ["Ge", 0.375, 0.375, 0.1393], ["Ge", 0.125, 0.625, 0.1393], ["Ge", 0.375, 0.875, 0.1393], ["Ge", 0.625, 0.125, 0.1393], ["Ge", 0.875, 0.375, 0.1393], ["Ge", 0.625, 0.625, 0.1393], ["Ge", 0.875, 0.875, 0.1393], ["Ge", 0.0012, 0.9965, 0.091], ["Ge", 0.2485, 0.2514, 0.0921], ["Ge", 0.0032, 0.4959, 0.0922], ["Ge", 0.2454, 0.7543, 0.092], ["Ge", 0.5005, 0.9987, 0.0951], ["Ge", 0.748, 0.2541, 0.0905], ["Ge", 0.5, 0.5014, 0.0916], ["Ge", 0.7526, 0.7483, 0.0916], ["Ge", 0.1248, 0.3713, 0.0426], ["Ge", 0.3732, 0.1199, 0.0494], ["Ge", 0.1213, 0.8724, 0.0403], ["Ge", 0.3731, 0.6293, 0.0477], ["Ge", 0.6251, 0.3857, 0.0408], ["Ge", 0.8752, 0.1222, 0.0461], ["Ge", 0.6219, 0.8753, 0.0482], ["Ge", 0.8823, 0.6226, 0.0455], ["Ge", 0.9778, 0.2593, 0.9978], ["Ge", 0.2715, 0.9862, 0.9998], ["Ge", 0.0226, 0.7166, 0.9946], ["Ge", 0.2402, 0.5173, 0.0016], ["Ge", 0.5139, 0.2268, 0.0038], ["Ge", 0.7296, 0.0143, 0.0032], ["Ge", 0.4783, 0.7726, 0.0028], ["Ge", 0.7832, 0.4861, 0.995], ["Zr", 0.8151, 0.0654, 0.7362], ["Zr", 0.6534, 0.8795, 0.6659], ["Sc", 0.378, 0.1093, 0.9099], ["O", 0.224, 0.543, 0.7811], ["O", 0.7401, 0.2905, 0.6195], ["O", 0.2306, 0.3795, 0.5683], ["O", 0.3163, 0.2578, 0.8804], ["O", 0.9126, 0.7151, 0.6415], ["O", 0.3833, 0.214, 0.5977], ["O", 0.4661, 0.2475, 0.9478], ["O", 0.6241, 0.2284, 0.8448], ["O", 0.705, 0.3867, 0.7763], ["O", 0.765, 0.5384, 0.587], ["Sc", 0.8597, 0.4176, 0.741], ["Zr", 0.4162, 0.3398, 0.6557], ["Sc", 0.1362, 0.0674, 0.7142], ["Zr", 0.1823, 0.6871, 0.7465], ["O", 0.6455, 0.7063, 0.6405], ["O", 0.338, 0.74, 0.7908], ["O", 0.5792, 0.395, 0.8986], ["Zr", 0.1845, 0.3822, 0.7257], ["O", 0.1337, 0.8201, 0.7916], ["Zr", 0.2912, 0.8818, 0.6614], ["O", 0.5567, 0.7196, 0.815], ["Zr", 0.2291, 0.1786, 0.8262], ["O", 0.9875, 0.0248, 0.7556], ["O", 0.4683, 0.9436, 0.7789], ["O", 0.6077, 0.6094, 0.4913], ["Zr", 0.9518, 0.2496, 0.6637], ["O", 0.0159, 0.4347, 0.7713], ["O", 0.2537, 0.0572, 0.9499], ["O", 0.016, 0.9089, 0.5846], ["O", 0.8444, 0.0974, 0.654], ["O", 0.9593, 0.7406, 0.9434], ["Zr", 0.8792, 0.6378, 0.8968], ["Zr", 0.9938, 0.9168, 0.8127], ["Zr", 0.7819, 0.7167, 0.5949], ["O", 0.3833, 0.874, 0.6075], ["O", 0.8268, 0.2432, 0.7168], ["O", 0.0113, 0.3184, 0.6062], ["O", 0.8298, 0.9017, 0.6957], ["Zr", 0.5334, 0.3571, 0.7521], ["O", 0.1341, 0.6139, 0.9787], ["O", 0.2705, 0.0661, 0.7617], ["O", 0.1115, 0.9055, 0.6763], ["O", 0.0209, 0.6894, 0.7179], ["Zr", 0.5253, 0.7503, 0.8881], ["O", 0.3767, 0.0734, 0.8407], ["O", 0.0745, 0.2698, 0.8506], ["O", 0.5004, 0.4323, 0.8114], ["O", 0.8543, 0.3492, 0.9852], ["Sc", 0.1655, 0.5316, 0.5488], ["Zr", 0.1084, 0.4433, 0.8288], ["O", 0.7869, 0.5729, 0.7204], ["O", 0.5706, 0.3271, 0.5241], ["O", 0.7125, 0.7499, 0.8921], ["O", 0.4525, 0.5916, 0.878], ["O", 0.0078, 0.5421, 0.8668], ["O", 0.3093, 0.7571, 0.7082], ["O", 0.7717, 0.9235, 0.96], ["O", 0.7682, 0.5769, 0.8408], ["O", 0.927, 0.0348, 0.859], ["Zr", 0.9505, 0.9427, 0.6414], ["O", 0.2118, 0.8484, 0.512], ["O", 0.5069, 0.1846, 0.7681], ["O", 0.0133, 0.2112, 0.9448], ["O", 0.7727, 0.7476, 0.5296], ["O", 0.1538, 0.0126, 0.8359], ["O", 0.0242, 0.4492, 0.5171], ["Zr", 0.106, 0.982, 0.5366], ["Zr", 0.674, 0.3992, 0.5766], ["O", 0.1344, 0.626, 0.486], ["O", 0.3681, 0.3727, 0.7215], ["O", 0.0691, 0.1669, 0.5481], ["Zr", 0.6627, 0.1551, 0.6513], ["O", 0.7862, 0.1167, 0.9131], ["O", 0.7889, 0.3107, 0.5257], ["O", 0.0775, 0.2378, 0.7143], ["O", 0.905, 0.8079, 0.8605], ["O", 0.9542, 0.43, 0.681], ["O", 0.6501, 0.0417, 0.7034], ["O", 0.3843, 0.5, 0.511], ["O", 0.3207, 0.4607, 0.957], ["O", 0.1771, 0.5452, 0.6962], ["O", 0.576, 0.4195, 0.6895], ["O", 0.5483, 0.0734, 0.8965], ["O", 0.6673, 0.9249, 0.8495], ["Zr", 0.3971, 0.3452, 0.5448], ["O", 0.4637, 0.9956, 0.5197], ["Zr", 0.572, 0.0696, 0.8253], ["O", 0.8113, 0.327, 0.8758], ["O", 0.3871, 0.8535, 0.8708], ["Zr", 0.3009, 0.9116, 0.8186], ["Sc", 0.8537, 0.7411, 0.7229], ["O", 0.5266, 0.724, 0.9521], ["Zr", 0.4361, 0.064, 0.7259], ["O", 0.3015, 0.0508, 0.6791], ["Sc", 0.9613, 0.3001, 0.5456], ["Zr", 0.1817, 0.2128, 0.602], ["Zr", 0.0295, 0.5812, 0.6599], ["Zr", 0.4816, 0.7732, 0.7485], ["O", 0.2382, 0.3161, 0.6572], ["O", 0.8568, 0.8185, 0.7803], ["O", 0.3235, 0.231, 0.5046], ["O", 0.2221, 0.312, 0.7862], ["Zr", 0.7974, 0.9319, 0.8952], ["O", 0.2391, 0.0466, 0.5807], ["O", 0.4717, 0.8991, 0.6929], ["O", 0.7722, 0.8894, 0.6154], ["O", 0.1407, 0.0916, 0.4702], ["O", 0.6451, 0.1206, 0.4838], ["O", 0.0678, 0.1135, 0.6455], ["Zr", 0.6408, 0.2185, 0.9115], ["Sc", 0.7324, 0.7523, 0.8231], ["Zr", 0.3946, 0.4133, 0.9023], ["O", 0.1108, 0.5932, 0.6026], ["O", 0.651, 0.769, 0.7223], ["Zr", 0.9335, 0.2022, 0.8874], ["O", 0.2766, 0.4788, 0.8562], ["O", 0.7257, 0.0689, 0.7875], ["Zr", 0.3929, 0.5741, 0.8147], ["O", 0.7926, 0.5444, 0.9421], ["O", 0.4929, 0.5954, 0.7426], ["O", 0.9656, 0.9595, 0.4977], ["O", 0.5019, 0.4147, 0.6007], ["O", 0.5793, 0.0359, 0.6171], ["Sc", 0.6278, 0.5894, 0.6955], ["O", 0.3829, 0.8851, 0.984], ["Zr", 0.4196, 0.0279, 0.5801], ["O", 0.6358, 0.1355, 0.983], ["O", 0.501, 0.2003, 0.6796], ["Zr", 0.6851, 0.4184, 0.8424]]}, "definitions": "The barrier for holes is the channel's valence edge less the insulator's, and that for electrons is the insulator's conduction edge less the channel's. By our own rule, the glass's valence edge passes over one filled level for every 20 anions, which in oxides usually puts it 0.2 to 0.7 eV under the highest, and with nitrogen can put it further. Its conduction edge passes over up to as many empty levels that are spread over fewer than ten atoms.", "run_times": ["r²SCAN and HSE06 on the channel's crystal in our DFT code (8 atoms): 44 s on 16 vCPUs (Intel Xeon).", "melt, quench and vibrations of the glass with PET-MAD, 6 runs (87 atoms): 1,671 to 1,768 s each on 4 vCPUs (AMD EPYC).", "r²SCAN relaxation of the glass in our DFT code, 6 runs (87 atoms): 64 to 250 s each on 16 vCPUs (AMD EPYC, Intel Xeon).", "levels of the glass in our DFT code, once with HSE06 and twice with dielectric-dependent PBE0, 6 runs (87 atoms): 143 to 413 s each on 16 vCPUs (AMD EPYC).", "melt and quench of the insulator on the channel with PET-MAD, 10 runs (220 atoms): 572 to 1,287 s each on 16 vCPUs (AMD EPYC, Intel Xeon).", "r²SCAN relaxation of the stack in our DFT code, 10 runs (220 atoms): 162 to 373 s each on 16 vCPUs (AMD EPYC, Intel Xeon)."]}